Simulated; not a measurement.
{"series": "Knocking Zn, kicked with one shared ligand, off a rearranged form of amorphous InGaZnO₄ with OH, along the normal, after a modification (OH replaced by Br)", "what_changes": "the coverage, and with it the site", "about": "These values are gathered from the members' own records, and the series may have further members that aren't given here. A pair of members is compared in the methods that have both. The methods disagree on it if two put it in opposite orders, each by more than any stated margin, and it's otherwise too close to tell if one is within that margin. Signs are counted likewise. A percentage is null where the mean size is within the margin. Agreement between methods doesn't show that they're right.", "quantities": [{"quantity": "the least kick that takes it off, in eV", "methods_and_checks": ["Molecular dynamics in r²SCAN in VASP, on few k-points, with each threshold found to within 3%. Where surfaces are compared, each has one site, chosen for its few bonds to the host, and beside a foreign atom if any is. It needn't be the easiest site. A group's atoms all get the same velocity, and the threshold for a recoil of just one of them could be quite different. A sample was searched again in other functionals. Three thresholds in r²SCAN were checked against electron-beam damage. A threshold's largest part is the energy to free an atom, which was checked by 24 elements' cohesive energies, without zero-point or spin–orbit terms. In r²SCAN those are a mean of 0.36 eV (6%) off, and the differences between elements 0.51 eV (25%), of which 94% have the right sign. The three thresholds meet the marks that were set beforehand, and those differences miss theirs, of 20%. Neither check has a surface of this sort, so it's unchecked."], "members": [{"member": "4 in the cell, or 3.4 per nm²: ZnBr from atom 79, with 4 bonds to O and Zn", "note": "ZnBr₂GaO₂ leaves. Its own record lists doubts.", "r²SCAN": 19.2}, {"member": "6 in the cell, or 5.2 per nm²: ZnBr from atom 79, with 4 bonds to Br, O and Zn", "note": "Its own record lists doubts.", "r²SCAN": 15.8}, {"member": "8 in the cell, or 6.9 per nm²: ZnBr from atom 69, with 5 bonds to Br, In, O and Zn", "note": "ZnBr₂ leaves. Its own record lists doubts.", "r²SCAN": 4.53}]}, {"quantity": "the frozen removal energy, in eV", "methods_and_checks": ["In VASP, on few k-points. The energy to take the kicked atoms far away with every atom frozen, theirs and the slab's, as single points on the r²SCAN structure. The slab and the free atoms are each neutral, and each the lowest that a few starting spins led to. The other methods start from r²SCAN's electronic states, and only rVV10 has long-range dispersion. Nothing relaxes, so it's more than a desorption energy. It can't be measured."], "members": [{"member": "4 in the cell, or 3.4 per nm²: ZnBr from atom 79, with 4 bonds to O and Zn", "note": "Its own record lists doubts.", "r²SCAN": 6.86, "r²SCAN+rVV10": 7.21, "PBEsol": 6.76, "RPBE": 5.04, "HSE06": 6.53}, {"member": "6 in the cell, or 5.2 per nm²: ZnBr from atom 79, with 4 bonds to Br, O and Zn", "note": "Its own record lists doubts.", "r²SCAN": 6.83, "r²SCAN+rVV10": 7.2, "PBEsol": 6.68, "RPBE": 4.93, "HSE06": 6.5}, {"member": "8 in the cell, or 6.9 per nm²: ZnBr from atom 69, with 5 bonds to Br, In, O and Zn", "note": "Its own record lists doubts.", "r²SCAN": 6.37, "r²SCAN+rVV10": 6.77, "PBEsol": 6.11, "RPBE": 4.5, "HSE06": 6.25}], "agreement": {"margin": 0.1, "all methods": {"on_each_member's_sign": {"agree": 3, "disagree": 0}, "on_each_pair's_order": {"agree": 2, "disagree": 0, "too_close_to_tell": 1}}, "r²SCAN+rVV10 against r²SCAN": {"on_each_member's_sign": {"agree": 3, "disagree": 0}, "on_each_pair's_order": {"agree": 2, "disagree": 0, "too_close_to_tell": 1}, "mean_difference": 0.373, "mean_absolute_difference_as_percent_of_the_mean_size": 5.6, "mean_absolute_difference_in_changes_between_members_as_percent_of_their_mean_size": 10.2}, "PBEsol against r²SCAN": {"on_each_member's_sign": {"agree": 3, "disagree": 0}, "on_each_pair's_order": {"agree": 2, "disagree": 0, "too_close_to_tell": 1}, "mean_difference": -0.17, "mean_absolute_difference_as_percent_of_the_mean_size": 2.5, "mean_absolute_difference_in_changes_between_members_as_percent_of_their_mean_size": 32.7}, "RPBE against r²SCAN": {"on_each_member's_sign": {"agree": 3, "disagree": 0}, "on_each_pair's_order": {"agree": 2, "disagree": 0, "too_close_to_tell": 1}, "mean_difference": -1.86, "mean_absolute_difference_as_percent_of_the_mean_size": 27.9, "mean_absolute_difference_in_changes_between_members_as_percent_of_their_mean_size": 16.3}, "HSE06 against r²SCAN": {"on_each_member's_sign": {"agree": 3, "disagree": 0}, "on_each_pair's_order": {"agree": 2, "disagree": 0, "too_close_to_tell": 1}, "mean_difference": -0.26, "mean_absolute_difference_as_percent_of_the_mean_size": 3.9, "mean_absolute_difference_in_changes_between_members_as_percent_of_their_mean_size": 42.9}}}]}